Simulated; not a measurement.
{"formula": "Cu2BeSnS4", "space_group": "I-42m", "property": "point defect", "of": {"defect": "Sn vacancy"}, "method": {"name": "HSE06 supercell at one k-point, with the atoms held where r²SCAN left them after a search in PBEsol, and corrected for its size", "program": "VASP 6.6.1, with our DFT code for the band gap and the permittivities, and pydefect 0.10.1 for the correction"}, "notes": ["Charges from +2 to −4 were calculated, in a supercell of 48 atoms whose images lie 9.9 Å apart. There, at one mean-value k-point, away from Γ, VASP relaxed 41 defect structures with PBEsol, and then, with r²SCAN, the best at each charge that the defect held. A relaxation stops, often at its first step in the second functional, once it is predicted to gain under 4 meV more in the first or 8 meV in the second, and that gain is counted. One that runs out of steps may have up to 50 meV left. The size correction (after Kumagai and Oba) uses a static permittivity of 9.6 to 10.8 by axis, from our DFT code's perturbation theory with r²SCAN. That functional gives this crystal a direct gap of only 0.34 eV, so the permittivity is a rough one, from a coarse k-mesh that avoids the points of high symmetry.", "VASP then ran HSE06 on six of the defect's structures and on the perfect cell, with the atoms held. Those are the states that were stable in r²SCAN or might become so, and the hybrid hasn't tested any other charge. The valence-band top is the perfect cell's highest level, moved by r²SCAN's step from its k-point to the true top, and the gap of 1.2 eV is HSE06's by our DFT code. These values leave out spin–orbit coupling, which hardly changes the ground state's gap.", "Only the nearest neighbours are listed, so longer bonds may be left out.", "The remaining notes are on the crystal's structure and ground state.", "r²SCAN puts Cu's and Ag's filled d levels too high, so such a compound's gap is typically 0.6 to 1.1 eV too narrow, and can close."], "caution": "Some of these results are doubtful; see the notes after them.", "values": {"host_band_gap_eV": 1.16}, "structure": {"cell": {"a": 5.23, "c": 10.712}, "sites": [["Cu", "4d", 0, 0.5, 0.25], ["Be", "2a", 0, 0, 0], ["Sn", "2b", 0, 0, 0.5], ["S", "8i", 0.2243, 0.2243, 0.1255]], "relaxed_in": "r²SCAN", "starting_structure": "a calculated one, made by putting other elements into a structure from the Materials Project or the Crystallography Open Database and relaxing it with the learned potential PET-OMat"}, "ground_state": {"method": "r²SCAN", "program": "our DFT code", "energy_above_hull_meV_per_atom": 26, "magnetic_order": "none"}, "notes_on_the_results": {"notes": ["As the Fermi level rises through the gap, the defect's charge seems to go from +1 to −1, then −2, then −3. (+1/−1) isn't settled: at a charge of 0, a further electron may well be held like the one before it, but this method can't show by how much. Whatever that state's energy, the charges +1 and −1 cross 0.77 eV above the valence-band top and 0.39 eV below the conduction-band bottom, so the donor level is at least that deep. The charge of −1 may not be stable at all, since the state at a charge of 0 may lie lower. (−1/−2) isn't settled, and came out 1.01 eV above the valence-band top and 0.15 eV below the conduction-band bottom. (−2/−3) isn't settled, and came out 1.08 eV above the valence-band top and 0.07 eV below the conduction-band bottom.", "Counting from the valence-band top, the study from r²SCAN's energies, in the same gap, has (+1/−2) at 0.53 eV. Not all of that study's levels are settled.", "At a charge of −3, with one unpaired electron and 60% of the atoms' spin on three S and three Cu, its 4 nearest S (at first 2.44 Å away) move about 0.05 Å inwards. At a charge of −2, its 4 nearest S (at first 2.44 Å away) move about 0.1 Å inwards. At a charge of −1, with one unpaired electron and 81% of the atoms' spin on three Cu and three S, its 4 nearest S (at first 2.44 Å away) move by up to 0.6 Å inwards, and two S have formed a bond of 2.16 Å. At a charge of +1, with one unpaired electron and 44% of the atoms' spin on one S, one S atom nearby moves 2.5 Å, into the empty site, and then has 2 S at 2.13 Å.", "At a charge of −2 or above, the vacancy's holes can bond the anions around it in many ways. So further starting structures brought those anions together, or moved one towards the empty site. The most promising new structures, if any, were also relaxed in r²SCAN, and count where it finds them clearly lower. A still lower one isn't ruled out. That near the conduction-band bottom, and at so high a charge, (−1/−2) and (−2/−3) may not lie in the gap at all, given the error of the correction for the cell's size. Not every starting structure settled in the search for a distortion that traps a hole at a charge of −2, so a lower state at a charge of −1 may have been missed.", "These further numbers aren't settled. By HSE06's own states, at +2, +1, 0, −1, −2 and −3, (+1/0) lies 0.14 eV inside the conduction band.", "The study in r²SCAN has these doubts, which the hybrid hasn't tested. With the Fermi level at the conduction-band bottom, Cu on Sn's site and a distant vacancy of Cu together cost 1.8 eV less, so there this vacancy may turn into such a pair.", "In r²SCAN another spin lay about as low at a charge of −2. The hybrid wasn't run with that spin, so such a charge may be more stable than it seems here."], "on_the_method": {"known_error": "This sort of defect wasn't checked systematically, but donors' levels deeper than 0.1 eV were 0.3 eV from measured ones on average, and anion vacancies' 0.5 eV."}}, "run_times": {"this_property": ["Our DFT code, HSE06 single point with band energies (8 atoms, 5×5×5 k-mesh, bands at 1 k-point): 39 s on 16 vCPUs (AMD EPYC).", "Our DFT code, r²SCAN single point with band energies (8 atoms, 147 k-points, bands at 4 k-points): 9 s on 4 vCPUs (AMD EPYC).", "Our DFT code, r²SCAN DFPT permittivity and Born charges with their ground state (8 atoms, 75 k-points): 4.8 min on 4 vCPUs (AMD EPYC).", "Our DFT code, r²SCAN DFPT Γ-point phonons with their ground state (8 atoms, 75 k-points): 15 min on 4 vCPUs (AMD EPYC).", "pydefect, finite-size charge corrections, 46 runs: 2 to 3 s each on 4 vCPUs, summing to 1.8 min.", "Its runs, timed or not, include those on the perfect crystal, and the semilocal search for the defect's structures."]}}